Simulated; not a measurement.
{"formula": "Cs2Zr(PO4)2", "space_group": "P-3m1", "property": "elastic stiffness", "method": {"name": "r²SCAN, from the stresses under strains of about 1% with the atoms relaxed, at 0 K", "program": "dft", "known_error": "In our tests of r²SCAN on semiconductors and insulators without moments, the bulk modulus was typically 6% from the measured one (167 crystals), and the shear modulus 4%, mostly too high (57)."}, "notes": ["The constants are the independent ones, in Voigt's notation, with x along a and y in the plane of a and b.", "The first three moduli are a polycrystal's, as Hill's means of Reuss's and Voigt's bounds, and they give the sound speeds and the Debye temperature. The hydrostatic bulk modulus is a single crystal's, in the limit of zero pressure. The minimum conductivity is Cahill's estimate of what vibrations alone would carry in the same solid fully disordered, at high temperature, and isn't the crystal's.", "An elastically stable crystal can still have unstable vibrations.", "The remaining notes are on the crystal's structure and ground state.", "The gap in r²SCAN is typically 20 to 30% too narrow, by our tests."], "caution": "Some of these results are doubtful; see the notes after them.", "structure": {"cell": {"a": 5.463, "c": 9.43}, "sites": [["Cs", "2d", "1/3", "2/3", 0.3386], ["Zr", "1a", 0, 0, 0], ["P", "2d", "1/3", "2/3", 0.817], ["O", "2d", "1/3", "2/3", 0.6567], ["O", "6i", 0.1799, 0.8201, 0.8735]], "relaxed_in": "r²SCAN", "starting_structure": "a calculated one, made by putting other elements into a structure from the Materials Project or the Crystallography Open Database and relaxing it with the learned potential PET-OMat"}, "values": {"bulk_modulus_GPa": 55.3, "shear_modulus_GPa": 20.8, "young_modulus_GPa": 55.4, "poisson_ratio": 0.33, "elastically_stable": true, "elastic_constants_GPa": {"C11": 126, "C12": 50.7, "C13": 31.6, "C33": 60.1, "C44": 10.1, "C14": 2.7}, "density_g_per_cm3": 3.73, "hydrostatic_bulk_modulus_GPa": 50.6, "bulk_modulus_bounds_GPa": [50.6, 60.0], "shear_modulus_bounds_GPa": [16.8, 24.8], "universal_anisotropy_index": 2.6, "bulk_over_shear_modulus": 2.66, "young_moduli_along_x_y_z_GPa": [97.6, 97.6, 48.8], "linear_compressibilities_along_x_y_z_per_TPa": [3.3, 3.3, 13.2], "longitudinal_sound_speed_km_per_s": 4.72, "transverse_sound_speed_km_per_s": 2.36, "mean_sound_speed_km_per_s": 2.65, "debye_temperature_K": 297, "minimum_lattice_thermal_conductivity_W_per_m_K": 0.74}, "ground_state": {"method": "r²SCAN", "program": "dft", "energy_above_hull_meV_per_atom": 0, "magnetic_order": "none"}, "notes_on_the_results": {"notes": ["The crystal is so anisotropic that its polycrystal's shear modulus, and what follows from that, is only a rough guide.", "The remaining notes are on the crystal's structure and ground state.", "The crystal's relaxation began in space group P-3 with 13 atoms in the primitive cell, and ended within 0.03 Å of the higher symmetry of space group P-3m1."]}, "run_times": {"this_property": ["r²SCAN relaxation in a fixed cell for the elastic constants, 5 runs (13 atoms, 75 k-points): from 5 s (1 step) to 26 s (7 steps) on 16 vCPUs, summing to 80 s."]}}